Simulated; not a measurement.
{"step": "CpH* → (Cp)* + H*", "abbreviations": {"CpH": "cyclopentadiene, C5H6", "Cp": "cyclopentadienyl, C5H5"}, "face": "Rh(100)", "about": "Part of a network of reactions for the thermal atomic layer deposition of Rh on itself. The slab was cut from the crystal at rev-vdW-DF2's lattice (a = 3.811 Å), and is 7.6 Å thick, with its lowest 60% of atoms held. In rev-vdW-DF2 its surface energy is 14% above that of the lowest face that was tried, (111). In rev-vdW-DF2's tests of this slab with Cl, CO and an adatom, a finer k-mesh than the energies' moved an energy of adsorption by up to 0.01 eV (0.6%), a wider cell (where the site was the same) by 0.007 eV (0.4%), and more held layers by 0.02 eV (1.1%), where the percentages are of those energies' mean size.", "method": "Plane-wave PAW DFT in our DFT code. rev-vdW-DF2 made the structures and vibrations, from starts that learned potentials proposed, and r²SCAN+rVV10, optB88-vdW and RPBE are single points on those structures. optB88-vdW is close kin to rev-vdW-DF2, so their agreement shows little, and RPBE has no dispersion, so it binds large fragments too weakly. A star marks what is adsorbed. Each fragment is alone in its cell on a clean face, where a film that grows is crowded and rough. Energies are electronic, with no zero-point energy unless they say so. The slab is Rh80, with its lowest 48 atoms held, in a cell of 1.16 nm² by 25 Å, with a dipole correction. Its k-mesh is 2×2 shifted for structures and 3×3 for energies, which are extrapolated from a Gaussian smearing of 0.2 eV. Each energy had a search for lower electronic states. rev-vdW-DF2's also tested for a magnet, and the other methods have spin only where it found one. Wavenumbers are with the slab held still, so by the reduced mass the stretch of a bond to one of its atoms is too low, by up to about half where that atom is much the lighter. Reactants and products are each at their lowest found, and apart, from runs that aren't among those timed here. Free molecules and solids were relaxed in rev-vdW-DF2 too, in cells and meshes of their own, and each method has one cutoff for them and the slab. Atoms count as bonded within 1.22 times the sum of their covalent radii plus 0.1 Å, and hollows of different stacking aren't told apart.", "search": "The learned potential PET-MAD began 18 scans and 40 guesses with the bonds half made, and refined the lowest, which it also tried at 24 other places. Another learned potential climbed from 32 copies of the lowest tops. DFT tried 2 of the lowest paths, and a lower one may exist. Moves between sites and conformers are taken to be faster than the step. One calculator jumped between all these structures, which is the likely cause of any warning on its trajectory's energy.", "known_errors": ["Against 15 barriers of small molecules on Ru, Rh, Ir and NiAl, derived from measurements (three are those of functionals that match molecular beams, one of them RPBE), the mean absolute error was 0.41 eV (46% of the mean size) in rev-vdW-DF2, 0.50 (55%) in r²SCAN+rVV10, 0.35 (39%) in optB88-vdW and 0.16 (18%) in RPBE. On average rev-vdW-DF2 put the 7 from the gas 0.56 eV (77%) too low, the 5 splittings on the surface 0.29 eV (31%) too low and the 3 recombinations 0.28 eV (22%) too high. In rev-vdW-DF2, 29 differences between them of over 0.2 eV (0.87 on average) were 58% off, and 86% had the right sign. So rev-vdW-DF2 missed our pass mark (0.2 eV and 25%, with differences under 50% off and 85% right in sign). RPBE met it. Trends between faces are barely tested. No measured case had a halogen, a precursor or a large ligand, or was on Mo or a silicide.", "A random 162 steps were searched again on PET-MAD alone, about three times as hard and from another seed. In rev-vdW-DF2 its top was over 0.1 eV lower (about 14% of a typical barrier) in 24, and that much higher in 11. Only 10 of the lower ones were converged saddles that lead to the products, and those were at most 0.5 eV lower.", "As a test of the program alone, VASP made r²SCAN+rVV10 single points on the same structures for 1099 steps of smaller fragments without spin. Its barriers differed from our DFT code's by a mean 0.004 eV (0.6% of their mean size), and by at most 0.03."], "outcome": "The top is a saddle that was converged on DFT's forces, with a negative curvature along its mode. DFT relaxations from its two sides gave the structures before and after it. Those could stop at 0.05 eV/Å, so either may be a shelf and no true minimum.", "top_above_the_reactants_eV": {"rev-vdW-DF2": 0.19, "r²SCAN+rVV10": 0.17, "optB88-vdW": 0.26, "RPBE": 0.25, "range": "0.09 eV, 41% of their mean size (0.09 eV without RPBE)"}, "top_above_the_free_molecule_eV": {"rev-vdW-DF2": -2.45, "r²SCAN+rVV10": -2.87, "optB88-vdW": -2.27, "RPBE": -0.88, "range": "1.99 eV, 94% of their mean size (0.60 eV without RPBE)", "signs": "agree"}, "reaction_energy_eV": {"rev-vdW-DF2": -0.73, "r²SCAN+rVV10": -0.81, "optB88-vdW": -0.69, "RPBE": -0.64, "range": "0.17 eV, 24% of their mean size (0.12 eV without RPBE)", "signs": "agree"}, "rates": {"about": "By transition-state theory, at kT/h over the highest in free energy of the top and the two sides, with no tunnelling, diffusion or count of equivalent paths. Where two fragments meet, a constant is per site, and is to be multiplied by both coverages. The adsorbate's atoms vibrate harmonically on a rigid slab, with imaginary modes and those under 50 cm⁻¹ raised to that, which understates the entropy of what is loosely bound.", "°C": [200, 300, 400], "forward": {"rev-vdW-DF2_zero_point_change_to_the_top_eV": -0.11, "rev-vdW-DF2_prefactor_over_the_top_at_300_°C_per_s": "8.7e+12", "log10_rate_constant_per_s": {"rev-vdW-DF2": [12.1, 12.3, 12.4], "r²SCAN+rVV10": [12.2, 12.4, 12.5], "optB88-vdW": [11.3, 11.7, 11.9], "RPBE": [11.4, 11.7, 11.9], "range": [0.9, 0.7, 0.6], "range_without_RPBE": [0.9, 0.7, 0.6]}}, "backward": {"rev-vdW-DF2_zero_point_change_to_the_top_eV": 0.01, "rev-vdW-DF2_prefactor_over_the_top_at_300_°C_per_s": "3.5e+12", "log10_rate_constant_per_s": {"rev-vdW-DF2": [2.6, 4.4, 5.6], "r²SCAN+rVV10": [2.0, 3.8, 5.1], "optB88-vdW": [2.3, 4.1, 5.4], "RPBE": [2.9, 4.6, 5.8], "range": [0.9, 0.8, 0.7], "range_without_RPBE": [0.6, 0.6, 0.5]}}, "from_the_gas": {"about": "Of an ideal gas that is trapped at every collision, and then either leaves or takes this step, on 15 sites a nm².", "collisions_per_site_and_s_at_10_Pa": [9900.0, 9000.0, 8300.0], "log10_chance_per_collision": {"rev-vdW-DF2": [0.0, 0.0, 0.0], "r²SCAN+rVV10": [0.0, 0.0, 0.0], "optB88-vdW": [0.0, 0.0, 0.0], "RPBE": [0.0, 0.0, 0.0], "range": [0.0, 0.0, 0.0], "range_without_RPBE": [0.0, 0.0, 0.0]}}}, "in_rev-vdW-DF2": {"apart": {"CpH*": "C to 1 Rh (×4); H to 1 Rh", "(Cp)*": "C to 1 Rh (×5)", "H*": "H to 2 Rh"}, "along_the_path": {"before": {"eV_against_the_top_on_the_structures_mesh": -0.18, "parting_C7–H9_Å": 1.15, "bonded": "C to 1 Rh (×4); H to 1 Rh"}, "top": {"eV_against_the_top_on_the_structures_mesh": 0.0, "parting_C7–H9_Å": 1.33, "bonded": "C to 1 Rh (×4); H to 1 Rh; C to 2 Rh"}, "after": {"eV_against_the_top_on_the_structures_mesh": -0.84, "parting_C7–H9_Å": 3.22, "bonded": "C to 1 Rh (×5); H to 2 Rh"}}, "at_the_top": {"bonds_to_the_slab_Å": {"C1–Rh(s)": [2.18], "C3–Rh(s)": [2.14], "C5–Rh(s)": [2.12], "C7–Rh(s)": [2.25], "H9–Rh(s)": [1.72], "C10–Rh(s)": [2.37, 2.42]}, "own_bonds_Å": {"C1–C3": 1.47, "C3–C5": 1.48, "C5–C7": 1.51, "C7–H9": 1.33, "C1–C10": 1.45, "C7–C10": 1.49}, "bader_charge_e": -0.14, "bader_charges_e": {"C1": -0.09, "C3": -0.09, "C5": -0.09, "C7": -0.08, "C10": -0.11}, "work_function_eV": {"clean": 5.37, "with_it": 4.49}, "d_band_centre_of_the_bonded_atoms_when_clean_eV": -1.69, "largest_move_of_a_slab_atom_Å": 0.15, "wavenumbers_cm-1": "449i 72 108 142 284 371 411 566 661 690 736 744 750 787 867 885 896 915 948 1010 1028 1150 1188 1216 1249 1303 1311 1653 2946 3013 3026 3067 3104", "structure_Å": "C1 0.00 0.00 2.07; H2 0.95 0.27 2.54; C3 -0.47 -1.39 2.03; H4 0.07 -2.18 2.58; C5 -1.95 -1.38 2.04; H6 -2.48 -2.15 2.62; C7 -2.38 0.06 2.20; H8 -2.99 0.29 3.10; H9 -3.45 0.38 1.47; C10 -1.15 0.88 2.07; H11 -1.10 1.89 2.47; Rh(s) 0.24 0.87 0.08; Rh(s) 0.19 -1.83 0.05; Rh(s) -2.48 -1.85 0.05; Rh(s) -2.50 0.92 0.13"}}, "notes": ["No barrier was sought between the gas and its adsorbed state."], "run_times": ["a search for a fragment's poses with the learned potential PET-MAD (91 atoms): 651 s on 16 vCPUs (AMD EPYC).", "a search for a step's saddles with the learned potential PET-MAD (91 atoms): 1,137 s on 16 vCPUs (Intel Xeon).", "rev-vdW-DF2 search for a saddle and its ends in our DFT code, with the learned potential PET-MAD choosing the steps (91 atoms): 897 s on 16 vCPUs (Intel Xeon).", "rev-vdW-DF2 relaxation of a slab in our DFT code (80 atoms): 67 s on 16 vCPUs (Intel Xeon).", "rev-vdW-DF2 single point on a slab in our DFT code, with a search for lower electronic states, 3 runs (80 to 91 atoms): 36 to 509 s each on 16 vCPUs (AMD EPYC).", "r²SCAN+rVV10 single point on a slab in our DFT code, with a search for lower electronic states, 2 runs (80 to 91 atoms): 157 to 586 s each on 16 vCPUs (AMD EPYC, Intel Xeon).", "optB88-vdW single point on a slab in our DFT code, with a search for lower electronic states, 2 runs (80 to 91 atoms): 95 to 129 s each on 16 vCPUs (AMD EPYC, Intel Xeon).", "RPBE single point on a slab in our DFT code, with a search for lower electronic states, 2 runs (80 to 91 atoms): 153 to 182 s each on 16 vCPUs (Intel Xeon).", "searches for saddles and their ends with a learned potential, and not DFT (91 atoms): 18 s on one shared H100.", "rev-vdW-DF2 force constants of an adsorbate by finite differences in our DFT code, 2 runs (91 atoms): 618 to 909 s each on 16 vCPUs (AMD EPYC, Intel Xeon)."]}